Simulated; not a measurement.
{"formula": "AgSn2SbTe4", "space_group": "P2/m", "property": "orbital make-up of the electronic states", "method": {"name": "r²SCAN+rVV10, with Löwdin's projections of the states", "program": "our DFT code", "known_error": "In our tests on 61 crystals, our DFT code and VASP agreed within 0.05 eV on a centre and 1 point on a share nine times in ten, but another choice of orbitals often changes a share by 10 to 60% of itself, and typically moves a centre by 0.1 eV, or by 0.3 for an early metal's d and 0.7 for a metal's p."}, "notes": ["Our DFT code projects the states on free atoms' orbitals, made orthogonal by Löwdin's method, and our own script averages over energy, so counts and shares are approximate.", "A shell's centre is the mean energy of the middle 80% of its filled states, over all its element's atoms, and its marks are the means around their 10% and 90% points. Its count includes its share of the bonds, so a formally empty shell has one too.", "Energies are from the Fermi level, and states are counted down to −12 eV, or −17 for Sn 5s, Sn 5p, Sb 5s, Sb 5p, Te 5s and Te 5p. A shell may have gaps between its marks, so its centre is a mean and needn't be a level. Weight in a distant band can pull a mark far out, and the centre too.", "Densities of states are of both spins, and are converged to about 5%, except beside narrow peaks and in dips. Those at the Fermi level are averaged over about 0.1 eV, so beside a steep edge they take in its tail.", "The rest of the states lies in shells that aren't named, such as most elements' outer s, or in no orbital, as between the atoms. Most metals' empty p shells aren't projected on, so their neighbours' counts and shares take in part of that weight.", "These states are calculated without spin–orbit coupling, which would split Sb 5p, Sn 5p and Te 5p.", "The remaining notes are on the crystal's structure and ground state.", "r²SCAN+rVV10 puts Cu's and Ag's filled d levels too high, so such a compound's gap is typically 0.6 to 1.1 eV too narrow, and can close."], "structure": {"cell": {"a": 7.521, "b": 4.426, "c": 7.526, "beta": 109.57}, "sites": [["Ag", "1a", 0, 0, 0], ["Sn", "1e", 0.5, 0.5, 0], ["Sn", "1g", 0.5, 0, 0.5], ["Sb", "1f", 0, 0.5, 0.5], ["Te", "2m", 0.2415, 0, 0.7556], ["Te", "2n", 0.2386, 0.5, 0.2412]], "relaxed_in": "r²SCAN+rVV10", "starting_structure": "a calculated one from the Alexandria database"}, "values": {"filled_shells": {"Ag 4d": {"electrons_per_atom": 9.9, "centre_eV": -4.26, "lower_mark_eV": -4.8, "upper_mark_eV": -3.0}, "Sn 5s": {"electrons_per_atom": 1.8, "centre_eV": -6.46, "lower_mark_eV": -9.8, "upper_mark_eV": -1.2}, "Sn 5p": {"electrons_per_atom": 2.0, "centre_eV": null, "lower_mark_eV": null, "upper_mark_eV": -1.2}, "Sb 5s": {"electrons_per_atom": 1.9, "centre_eV": -9.3, "lower_mark_eV": -12.7, "upper_mark_eV": -2.9}, "Sb 5p": {"electrons_per_atom": 2.8, "centre_eV": null, "lower_mark_eV": null, "upper_mark_eV": -1.2}, "Te 5s": {"electrons_per_atom": 1.8, "centre_eV": -11.55, "lower_mark_eV": -12.7, "upper_mark_eV": -6.9}, "Te 5p": {"electrons_per_atom": 4.3, "centre_eV": -3.12, "lower_mark_eV": -6.3, "upper_mark_eV": -1.0}}, "states_at_the_fermi_level_per_eV_per_atom": 0.17, "mean_states_per_eV_per_atom_in_ranges_from_the_fermi_level": {"−1.5 to 0 eV": 0.45, "−0.3 to 0 eV": 0.27, "0 to 0.3 eV": 0.2, "0 to 1.5 eV": 0.38}, "shares_at_the_fermi_level_percent": {"Te 5p": 36, "Sb 5p": 23, "Sn 5p": 20, "Sn 5s": 10, "Te 5s": 4, "Ag 4d": 3, "the rest": 4}, "states_at_the_fermi_level_per_eV_per_atom_of_its_element": {"Ag 4d": 0.035, "Sn 5s": 0.066, "Sn 5p": 0.14, "Sb 5s": 0.007, "Sb 5p": 0.32, "Te 5s": 0.016, "Te 5p": 0.13}}, "ground_state": {"method": "r²SCAN+rVV10", "program": "our DFT code", "energy_above_hull_meV_per_atom": 31, "magnetic_order": "none"}, "notes_on_the_results": {"notes": ["Part of Sn 5p lies far down, among the s bands, which pull its lower mark down to −11.2 eV, and can pull its centre too, which comes out at −4.06 eV, so neither is given as a value.", "Part of Sb 5p lies far down, among the s bands, which pull its lower mark down to −9.4 eV, and can pull its centre too, which comes out at −4.01 eV, so neither is given as a value.", "Within 1.5 eV of the Fermi level the density of states, per eV and atom and averaged over about 0.1 eV, is highest (0.62) at −1.40 eV. Within 1.5 eV of the Fermi level it is lowest (0.14) at +0.05 eV."]}, "run_times": {"this_property": ["Our DFT code, r²SCAN+rVV10 single point with density of states (8 atoms, 200 k-points, 1,500-point k-mesh for the density of states): 48 s on 16 vCPUs (AMD EPYC)."]}}